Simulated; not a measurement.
{"formula": "Ti5P2", "space_group": "C2/c", "property": "electric field gradients and quadrupole couplings", "method": {"name": "r²SCAN", "program": "dft", "known_error": "In our tests on 74 crystals, 83 quadrupole couplings of various elements lay typically 10% from the measured ones, and within 25% four times in five, though small ones can be far off."}, "notes": ["The gradients are for atoms at rest. Vzz is the tensor's principal value of largest size. A coupling is the size of eQVzz/h, for the isotope's tabulated quadrupole moment Q (Stone, IAEA, INDC(NDS)-0833, 2021). A site's number counts its element's sites in the structure's order."], "caution": "Some of these results are doubtful; see the notes after them.", "structure": {"cell": {"a": 13.046, "b": 5.035, "c": 6.563, "beta": 95.48}, "sites": [["Ti", "4e", 0, 0.1379, 0.25], ["Ti", "8f", 0.0919, 0.3621, 0.9287], ["Ti", "8f", 0.2254, 0.1001, 0.3073], ["P", "8f", 0.1071, 0.1762, 0.5765]], "relaxed_in": "r²SCAN", "starting_structure": "a calculated one from the Alexandria database"}, "values": {"sites": {"Ti1": {"Vzz_1e21_V_per_m2": 3.31, "asymmetry": 0.5, "Vzz_axis": "at 56° to its shortest bond (to P)", "isotope": "49Ti", "quadrupole_coupling_size_MHz": 19.8, "highest_NQR_line_MHz": 4.13}, "Ti2": {"Vzz_1e21_V_per_m2": -2.26, "asymmetry": 0.44, "Vzz_axis": "at 21° to its shortest bond (to P)", "isotope": "49Ti", "quadrupole_coupling_size_MHz": 13.5, "highest_NQR_line_MHz": 2.84}, "Ti3": {"Vzz_1e21_V_per_m2": -2.44, "asymmetry": 0.87, "Vzz_axis": "towards a neighbouring P", "isotope": "49Ti", "quadrupole_coupling_size_MHz": 14.6, "highest_NQR_line_MHz": 2.87}, "P": {"Vzz_1e21_V_per_m2": 2.44, "asymmetry": 0.65}}}, "ground_state": {"method": "r²SCAN", "program": "dft", "energy_above_hull_meV_per_atom": 94, "magnetic_order": "none"}, "notes_on_the_results": {"notes": ["At P, a coarser mesh of k-points may change the gradient by up to a quarter, or by 0.04 × 10²¹ V/m² where it is small.", "Where the asymmetry is near 1, Vzz's sign and axis say little."]}, "run_times": {"this_property": ["r²SCAN single point with electric field gradients, 2 runs (14 atoms): 16 s (480 k-points) and 35 s (960 k-points) on 16 vCPUs (Intel Xeon)."]}}